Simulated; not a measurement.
{"formula": "K2HgSe2", "space_group": "C2/m", "property": "spin–orbit splittings at the band edges", "method": {"name": "r²SCAN with spin–orbit coupling", "program": "dft", "known_error": "In our tests on 11 semiconductors with no atom heavier than tellurium, r²SCAN's split-off energies were typically 5% under the measured ones (in Carrier and Wei, arXiv:cond-mat/0403409), while its gaps are usually too narrow, and its spin splittings have had only one test against measurement (Sakano et al., arXiv:1205.3005)."}, "notes": ["The bands, and so the gap, were made self-consistent with spin–orbit coupling, with no atom moved.", "The crystal has an inversion, which with time reversal keeps every level twofold, so no band's spins are split.", "Coordinates of k are in the reciprocal axes of the conventional cell.", "The remaining notes are on the crystal's structure and ground state.", "The gap in r²SCAN+rVV10 is typically 20 to 30% too narrow, by our tests."], "caution": "The crystal's structure or ground state is in some doubt; see the notes after the results.", "structure": {"cell": {"a": 6.707, "b": 6.602, "c": 8.43, "beta": 106.36}, "sites": [["K", "4i", 0.282, 0, 0.6853], ["Hg", "2a", 0, 0, 0], ["Se", "4i", 0.2177, 0, 0.2835]], "relaxed_in": "r²SCAN+rVV10", "starting_structure": "a calculated one from the Alexandria database"}, "values": {"r²SCAN_gap_without_the_coupling_eV": 2.07, "r²SCAN_gap_with_the_coupling_eV": 1.98, "valence_top_at": "zone-boundary point k = (0, 0, 0.5)", "conduction_bottom_at": "Γ", "valence_spin_splitting_meV": 0, "valence_spin_splitting_coefficient_α_eV_Å": 0, "conduction_spin_splitting_meV": 0, "conduction_spin_splitting_coefficient_α_eV_Å": 0}, "ground_state": {"method": "r²SCAN+rVV10", "program": "dft", "energy_above_hull_meV_per_atom": 22, "magnetic_order": "none"}, "notes_on_the_results": {"notes": ["Without the coupling, neither edge is a threefold level that lies clear of the other bands, so no split-off energy is given.", "The remaining notes are on the crystal's structure and ground state.", "The crystal lies 22 meV per atom above another structure of this formula, one from our own calculations in space group Pbam."]}, "run_times": {"this_property": ["r²SCAN single point, 2 runs (5 atoms): 4 s (48 k-points) and 8 s (243 k-points) on 4 vCPUs (AMD EPYC).", "r²SCAN single point with band energies, 2 runs (5 atoms, 48 k-points): 5 s (bands at 10 k-points) and 13 s (bands at 122 k-points) on 4 vCPUs (AMD EPYC).", "r²SCAN+SOC single point with band energies (5 atoms, 48 k-points, with a search for the band edges over many further k-points): 8 s on 16 vCPUs (AMD EPYC).", "Together these used 4.1 vCPU-minutes."]}}